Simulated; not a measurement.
{"material": "amorphous SiO₂/largely crystalline HfO₂ with an oxide layer of 75% Nd and 25% Sr", "family": "dipole layers between amorphous silica and largely crystalline hafnia", "design": {"dopant": "Nd", "codopant": "Sr", "share": 25}, "added_cations_1e14_per_cm2": {"Nd": 5.44, "Sr": 1.81}, "method": "Learned potentials made this structure. NEP89 quenched the two films, and PET-MAD relaxed them, and then, with every mass set to 25 u, melted the middle of the stack at 5000 K, held it at 3200 K for 4.5 ps, cooled it to 1400 K in 9 ps and then to 100 K, and relaxed it. r²SCAN in our DFT code at 500 eV (PAW, Γ point, dipole correction) then relaxed it for up to 12 steps, towards 0.12 eV/Å. Atoms tagged 0 stayed where the potentials put them, and those tagged 2 moved as one body. The undoped stacks' and crystalline oxides' values were calculated beforehand in our DFT code, with the same PAW files. A threshold shift is the vacuum step of a blank, which is the same stack with a layer of HfO₂, less this stack's. The learned potential is poor for open 4f shells, so it melted La in place of Nd, and only the DFT relaxation tells the two apart. There Nd is trivalent, with its 4f electrons held in the core, so their levels are left out of the gap.", "check_against_measurements": "This method missed its check: for six elements, differences between mean shifts were 0.32 V off, where 0.25 was allowed and predicting no change gives 0.44. That supports a large change's direction, and not its size. The other quantities are unchecked. No measured shift was compared for Nd. Measured with Sr alone, in other stacks: the most negative of five caps of unknown dose (Kirsch et al., Applied Physics Letters, 2008), whose shifts were 0.25 to 0.6 V in size (Sivasubramani et al., VLSI Symposium 2007).", "limits": "There is no silicon channel, gate metal or fixed charge, and the layer was put at the interface by hand. The potentials have no explicit long-range electrostatics. PET-MAD's energies favour large dipoles more than r²SCAN's do, so it probably exaggerates differences between layers. The slab's free faces can set its gap. The melt's height is fixed by an assumed volume for each oxide, which the added thickness mostly repeats.", "note": "This is one small glass. Its step scatters from glass to glass by 0.6 to 1.2 V, depending on the layer, so only the mean of many is a prediction. A state's shares are as our DFT code divides it among the atoms, and another division would give other shares.", "caution": "Some of these results are doubtful; see the notes after them.", "zero_of_the_shifts": "The blank only adds HfO₂ to HfO₂, which should shift nothing, yet its vacuum step lies 0.26 ± 0.05 V from that of the stack with no layer, for an unknown cause. So the zero of these shifts is unsure by about that much, and those from the blank were mostly more negative than the measured ones.", "threshold_shift_of_all_cells_V": {"mean": -0.916, "standard_error": 0.079, "cells": 127, "mean_from_the_stack_with_no_layer": -0.652}, "r2SCAN": {"vacuum_step_hafnia_less_silica_eV": -1.587, "slab_gap_eV": 3.482, "highest_filled_state_shares": {"O": 0.95, "Si": 0.02, "Hf": 0.01, "Nd": 0.01, "Sr": 0.01}, "lowest_empty_state_shares": {"O": 0.4, "Si": 0.0, "Hf": 0.6, "Nd": 0.0, "Sr": 0.0}, "threshold_shift_V": 0.791, "largest_force_left_eV_per_angstrom": 0.101, "dopants": {"Nd": {"effective_coordination_number": 5.41, "oxygen_bond_angstrom": 2.38, "share_of_its_oxygens_on_Si": 0.5, "share_of_its_oxygens_on_Hf": 0.38}, "Sr": {"effective_coordination_number": 5.02, "oxygen_bond_angstrom": 2.508, "share_of_its_oxygens_on_Si": 0.27, "share_of_its_oxygens_on_Hf": 0.45}}, "Si_O_Si_bridges": 44, "oxygens_on_one_Si": 9, "O_O_bonds": 0}, "structure_from_the_learned_potentials": {"cell_angstrom": [10.5, 10.5, 29.0], "elements": "O Si O O Si O O O Si O O O Si Si O O Si O O Si Si Si O O O O O O O Si Si O O Si O Si Si O Si O O O O O O O Si O O Si O Si O Si O Si O O O Si O O O Si O O Si Si O O O O O O Hf O O Hf O Hf O Hf O O Hf O O O O O O Hf O O Hf Hf O O Hf O Hf O O O O O O Hf Hf Hf O Hf O Hf Hf O Hf O O O O Hf O O O Hf Hf O O Hf O O O Hf O O Hf O O O Hf O O O Nd Sr O O O Nd O O Nd Nd O Sr O O O O O Nd Nd", "tags": "1110100111100111100000000110110111001101000010001111101001101001000010112221222212112121221121211111221121111122211211221122122112221211122212211111111111111111111", "positions_angstrom": [[1.356, 7.509, 10.19], [7.503, 9.881, 14.76], [5.979, 6.158, 9.11], [5.727, 4.44, 7.259], [3.952, 8.102, 11.525], [9.86, 3.636, 5.859], [4.069, 10.345, 7.598], [7.39, 8.448, 10.587], [0.812, 1.961, 11.833], [6.989, 3.957, 9.692], [5.331, 8.667, 12.248], [3.89, 1.062, 5.255], [5.192, 7.603, 6.043], [5.67, 1.998, 10.986], [0.938, 4.946, 10.145], [3.188, 5.819, 9.101], [1.588, 6.161, 9.285], [2.062, 2.992, 5.608], [9.553, 6.292, 6.017], [6.739, 4.906, 8.416], [4.602, 10.347, 6.052], [10.162, 10.208, 6.485], [0.714, 2.523, 7.795], [4.682, 3.587, 5.171], [3.867, 2.398, 7.514], [7.477, 9.898, 13.057], [2.963, 9.427, 11.67], [0.279, 1.008, 5.688], [8.844, 2.205, 8.955], [8.507, 8.687, 9.376], [3.622, 2.554, 5.894], [10.032, 5.321, 13.042], [5.112, 3.356, 11.647], [6.963, 8.622, 12.162], [6.201, 0.14, 6.22], [4.479, 6.776, 8.887], [10.492, 7.829, 11.108], [0.442, 1.558, 10.302], [4.22, 1.172, 8.54], [3.132, 0.85, 9.716], [7.399, 4.626, 5.283], [4.439, 8.884, 5.345], [8.222, 4.952, 7.73], [5.248, 6.187, 5.248], [5.524, 1.656, 9.365], [1.017, 6.368, 7.724], [5.783, 4.693, 5.666], [9.318, 7.638, 8.353], [0.098, 8.178, 12.652], [10.354, 4.957, 11.455], [4.86, 0.781, 11.701], [3.33, 0.445, 11.276], [10.402, 1.379, 13.013], [8.778, 4.847, 6.183], [7.388, 0.79, 15.68], [7.301, 9.563, 6.723], [8.658, 9.953, 5.944], [0.95, 3.56, 12.136], [2.347, 1.409, 12.15], [10.303, 7.266, 7.108], [7.305, 1.986, 11.205], [10.142, 0.188, 8.039], [4.367, 7.405, 7.413], [8.157, 2.932, 10.191], [7.586, 9.566, 8.325], [0.325, 8.695, 6.455], [10.347, 1.604, 8.806], [0.586, 2.57, 6.18], [9.118, 3.843, 11.101], [6.732, 8.081, 6.32], [9.764, 9.101, 10.32], [4.34, 7.966, 9.96], [8.843, 9.39, 21.815], [5.344, 6.667, 22.014], [1.845, 8.141, 23.4], [3.286, 8.326, 19.102], [3.586, 1.745, 23.823], [0.091, 0.304, 22.293], [5.337, 4.137, 21.817], [0.091, 5.553, 22.3], [7.117, 5.155, 20.12], [5.346, 8.14, 23.404], [1.833, 5.671, 18.237], [8.857, 5.093, 18.196], [7.092, 0.303, 22.301], [3.61, 5.345, 20.203], [7.09, 1.742, 23.829], [7.11, 10.198, 19.987], [0.094, 9.436, 23.767], [1.842, 6.666, 22.012], [1.668, 4.768, 14.853], [8.727, 3.71, 19.684], [1.841, 1.417, 22.008], [8.987, 10.395, 17.974], [8.838, 2.889, 23.405], [1.863, 9.661, 19.661], [3.628, 0.131, 20.208], [8.532, 7.611, 18.872], [7.157, 0.994, 17.664], [0.078, 5.307, 20.206], [1.838, 2.888, 23.401], [7.097, 9.436, 23.777], [5.686, 7.581, 18.932], [0.512, 1.974, 16.206], [3.594, 6.997, 23.823], [0.322, 2.898, 19.299], [3.427, 2.996, 19.113], [5.455, 3.639, 19.636], [10.448, 1.398, 17.939], [1.875, 6.335, 15.961], [0.09, 1.742, 23.825], [3.592, 5.553, 22.299], [8.843, 6.667, 22.013], [3.929, 6.497, 18.549], [1.878, 4.141, 19.708], [8.841, 1.42, 22.011], [10.323, 6.519, 18.557], [3.812, 6.407, 16.585], [3.596, 9.439, 23.775], [0.095, 6.994, 23.828], [2.29, 7.917, 14.949], [9.008, 9.372, 19.689], [5.349, 9.387, 21.818], [5.342, 1.416, 22.015], [7.085, 2.595, 20.057], [8.845, 8.14, 23.401], [7.091, 5.552, 22.302], [8.62, 2.43, 17.996], [0.391, 8.245, 19.438], [3.591, 0.303, 22.298], [7.082, 4.185, 23.778], [1.848, 9.388, 21.814], [5.431, 5.06, 18.191], [5.338, 2.891, 23.403], [0.047, 0.193, 20.173], [1.715, 0.29, 18.043], [5.19, 9.44, 19.587], [8.832, 4.139, 21.82], [7.096, 6.993, 23.829], [1.838, 4.138, 21.818], [7.135, 6.292, 18.206], [0.084, 4.185, 23.774], [3.587, 4.188, 23.775], [5.783, 2.498, 17.797], [3.371, 3.896, 13.372], [6.108, 4.05, 15.853], [5.384, 10.413, 17.89], [5.205, 5.173, 13.917], [0.001, 6.783, 16.574], [4.756, 7.448, 14.531], [7.961, 4.208, 14.288], [3.562, 6.835, 12.383], [10.109, 3.322, 14.424], [3.644, 1.601, 17.118], [3.989, 2.733, 15.275], [0.734, 9.78, 14.157], [8.949, 9.18, 15.054], [9.624, 6.432, 10.918], [6.212, 9.017, 15.177], [7.149, 6.361, 16.276], [7.289, 7.219, 12.953], [6.931, 4.911, 12.404], [8.958, 6.879, 14.615]]}, "structure_after_r2SCAN": {"cell_angstrom": [10.5, 10.5, 29.0], "elements": "O Si O O Si O O O Si O O O Si Si O O Si O O Si Si Si O O O O O O O Si Si O O Si O Si Si O Si O O O O O O O Si O O Si O Si O Si O Si O O O Si O O O Si O O Si Si O O O O O O Hf O O Hf O Hf O Hf O O Hf O O O O O O Hf O O Hf Hf O O Hf O Hf O O O O O O Hf Hf Hf O Hf O Hf Hf O Hf O O O O Hf O O O Hf Hf O O Hf O O O Hf O O Hf O O O Hf O O O Nd Sr O O O Nd O O Nd Nd O Sr O O O O O Nd Nd", "tags": "1110100111100111100000000110110111001101000010001111101001101001000010112221222212112121221121211111221121111122211211221122122112221211122212211111111111111111111", "positions_angstrom": [[1.356, 7.472, 10.191], [7.614, 9.738, 14.675], [5.973, 6.145, 9.119], [5.727, 4.44, 7.259], [3.998, 8.065, 11.487], [9.86, 3.636, 5.859], [4.069, 10.345, 7.598], [7.379, 8.384, 10.525], [0.863, 1.869, 11.772], [7.03, 3.971, 9.701], [5.353, 8.664, 12.219], [3.89, 1.062, 5.255], [5.192, 7.603, 6.043], [5.707, 1.928, 10.918], [0.943, 4.906, 10.071], [3.201, 5.808, 9.099], [1.603, 6.146, 9.261], [2.062, 2.992, 5.608], [9.553, 6.292, 6.017], [6.739, 4.906, 8.416], [4.602, 10.347, 6.052], [10.162, 10.208, 6.485], [0.714, 2.523, 7.795], [4.682, 3.587, 5.171], [3.867, 2.398, 7.514], [7.572, 9.786, 12.969], [2.984, 9.368, 11.649], [0.279, 1.008, 5.688], [8.859, 2.218, 8.951], [8.508, 8.676, 9.359], [3.622, 2.554, 5.894], [10.344, 5.326, 12.987], [5.1, 3.296, 11.484], [6.975, 8.551, 12.098], [6.201, 0.14, 6.22], [4.479, 6.776, 8.887], [10.482, 7.787, 11.085], [0.499, 1.473, 10.256], [4.22, 1.172, 8.54], [3.159, 0.848, 9.73], [7.399, 4.626, 5.283], [4.439, 8.884, 5.345], [8.222, 4.952, 7.73], [5.248, 6.187, 5.248], [5.579, 1.587, 9.309], [1.017, 6.368, 7.724], [5.783, 4.693, 5.666], [9.318, 7.638, 8.353], [0.08, 8.11, 12.636], [10.421, 4.937, 11.399], [4.912, 0.727, 11.676], [3.381, 0.379, 11.267], [10.394, 1.305, 12.899], [8.778, 4.847, 6.183], [7.503, 0.643, 15.56], [7.301, 9.563, 6.723], [8.658, 9.953, 5.944], [1.037, 3.456, 12.05], [2.389, 1.319, 12.156], [10.303, 7.266, 7.108], [7.331, 1.968, 11.179], [10.142, 0.188, 8.039], [4.367, 7.405, 7.413], [8.194, 2.935, 10.199], [7.586, 9.566, 8.325], [0.325, 8.695, 6.455], [10.347, 1.604, 8.806], [0.586, 2.57, 6.18], [9.164, 3.83, 11.108], [6.732, 8.081, 6.32], [9.756, 9.072, 10.326], [4.353, 8.004, 9.911], [9.104, 9.045, 21.395], [5.605, 6.322, 21.595], [2.106, 7.796, 22.98], [3.538, 8.042, 18.715], [3.847, 1.4, 23.404], [0.351, -0.04, 21.874], [5.598, 3.792, 21.398], [0.352, 5.208, 21.881], [7.369, 4.812, 19.708], [5.607, 7.795, 22.985], [2.053, 5.424, 17.853], [9.092, 4.824, 17.755], [7.353, -0.042, 21.882], [3.878, 5.019, 19.794], [7.35, 1.398, 23.409], [7.362, 9.933, 19.577], [0.355, 9.091, 23.348], [2.103, 6.321, 21.592], [1.854, 4.49, 14.674], [9.009, 3.444, 19.237], [2.101, 1.072, 21.588], [9.225, 10.161, 17.637], [9.099, 2.544, 22.985], [2.115, 9.387, 19.23], [3.865, -0.166, 19.808], [8.768, 7.316, 18.499], [7.376, 0.806, 17.6], [0.29, 4.99, 19.791], [2.099, 2.544, 22.982], [7.358, 9.091, 23.358], [5.925, 7.281, 18.554], [0.664, 1.625, 15.736], [3.854, 6.652, 23.404], [0.593, 2.618, 18.855], [3.641, 2.697, 18.713], [5.678, 3.365, 19.211], [10.684, 1.123, 17.499], [2.064, 6.167, 15.604], [0.351, 1.397, 23.405], [3.852, 5.208, 21.879], [9.104, 6.322, 21.594], [4.17, 6.216, 18.16], [2.122, 3.86, 19.282], [9.102, 1.075, 21.592], [10.552, 6.242, 18.152], [4.005, 6.18, 16.231], [3.857, 9.094, 23.356], [0.356, 6.649, 23.409], [2.536, 7.801, 14.704], [9.282, 9.068, 19.274], [5.61, 9.042, 21.399], [5.603, 1.071, 21.595], [7.351, 2.237, 19.538], [9.106, 7.795, 22.982], [7.352, 5.207, 21.883], [8.908, 2.218, 17.564], [0.642, 7.973, 18.991], [3.852, -0.042, 21.878], [7.342, 3.84, 23.359], [2.109, 9.043, 21.395], [5.671, 4.787, 17.78], [5.599, 2.546, 22.984], [0.322, -0.108, 19.777], [1.969, 0.016, 17.608], [5.418, 9.117, 19.2], [9.093, 3.794, 21.401], [7.356, 6.648, 23.41], [2.099, 3.793, 21.398], [7.365, 6.02, 17.794], [0.344, 3.84, 23.355], [3.848, 3.843, 23.356], [5.941, 2.25, 17.47], [3.466, 3.608, 13.25], [6.347, 3.663, 15.486], [5.599, 10.17, 17.585], [5.252, 4.948, 13.777], [0.173, 6.567, 16.185], [4.958, 7.227, 14.332], [8.115, 4.106, 13.918], [3.718, 6.718, 12.248], [10.234, 3.253, 14.201], [3.94, 1.235, 16.814], [4.203, 2.357, 14.956], [0.824, 9.766, 14.101], [9.074, 9.054, 14.934], [9.617, 6.385, 10.898], [6.354, 8.825, 15.066], [7.329, 6.14, 15.891], [7.245, 7.094, 12.821], [6.86, 4.848, 12.222], [9.08, 6.815, 14.322]]}, "notes_on_the_results": {"known_limit": "Where our DFT code holds a lanthanide's 4f shell in the core, it uses pslibrary's PAW files with an added f projector. That projector was set by agreement with VASP, so a repeat in VASP isn't wholly independent. "}, "run_times": ["melt and quench of 2 cells with the learned potential PET-MAD, 64 runs (163 atoms): 2,033 to 6,012 s each on 4 vCPUs (AMD EPYC, Intel Xeon).", "r²SCAN relaxation in our DFT code, 127 runs (163 atoms): 137 to 803 s each on 16 vCPUs (AMD EPYC, Intel Xeon).", "HSE06 single point in our DFT code, 4 runs (163 atoms): 498 to 912 s each on 16 vCPUs (AMD EPYC, Intel Xeon)."]}